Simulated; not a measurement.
{"formula": "C18H48Si4Sn", "space_group": "R3", "property": "relaxed structure and formation energy", "method": {"name": "r²SCAN+rVV10", "program": "dft", "known_error": "On molecular and organic crystals with hydrogen in our tests, none with a Hubbard U, it put 14 formation energies 0.1 eV per atom below their measured enthalpies, and made volumes 5% too small, on average. Its competing phases and elements may have used any of our builds. Put on one zero, their energies agreed within 0.13 meV per atom in nine of ten, but about one magnetic run in fifty ended in another state."}, "notes": ["The values with spin–orbit coupling rest on a further run, with no atom moved. All the others leave it out.", "The hull is built from a list of measured and predicted phases of these elements, in the same method. Most of those were relaxed by a learned potential and then loosely by DFT, which in a few left the potential's cell as it was.", "The formation energy leaves out zero-point energy, which matters with so much hydrogen.", "The cohesive energy is relative to free atoms, and not to free molecules.", "An organic compound can lie far above the hull and still keep, since its bonds change only over high barriers.", "The groups are judged by their atoms' distances, and leave out bonds to metals.", "A label such as Si1 counts that element's sites, in the structure's order.", "Our list of phases has no other structure of this formula, so none was compared.", "In a crystal of molecules, the gap in r²SCAN+rVV10 was typically 35 to 45% narrower than by G₀W₀ in our tests."], "structure": {"cell": {"a": 14.417, "c": 10.892}, "sites": [["Sn", "3a", 0, 0, -0.0021], ["Si", "3a", 0, 0, 0.2349], ["Si", "9b", 0.056, 0.8837, 0.3124], ["C", "9b", 0.0225, 0.1523, 0.927], ["C", "9b", 0.0232, 0.8602, 0.4807], ["C", "9b", 0.0546, 0.1699, 0.792], ["C", "9b", 0.0567, 0.2614, 0.2923], ["C", "9b", 0.0946, 0.6787, 0.9013], ["C", "9b", 0.176, 0.43, 0.615], ["H", "9b", 0.0107, 0.7545, 0.1381], ["H", "9b", -0.0091, 0.4373, 0.9911], ["H", "9b", 0.0113, 0.6964, 0.2807], ["H", "9b", 0.0385, 0.2668, 0.1959], ["H", "9b", 0.0434, 0.8683, 0.7749], ["H", "9b", 0.0598, 0.8167, 0.5208], ["H", "9b", 0.0528, 0.9351, 0.5312], ["H", "9b", 0.0609, 0.2446, 0.7588], ["H", "9b", 0.0874, 0.2149, 0.9819], ["H", "9b", 0.1007, 0.4165, 0.0112], ["H", "9b", 0.1001, 0.3631, 0.5816], ["H", "9b", 0.1105, 0.005, 0.7344], ["H", "9b", 0.1437, 0.7659, 0.9058], ["H", "9b", 0.1877, 0.1244, 0.4956], ["H", "9b", 0.1836, 0.4159, 0.712], ["H", "9b", 0.1857, 0.7595, 0.5662]], "relaxed_in": "r²SCAN+rVV10", "before_relaxation": {"source": "a measured one from the Crystallography Open Database", "space_group": "R3", "cell": {"a": 14.663, "c": 10.99}, "sites": [["Sn", "3a", 0, 0, 0], ["Si", "3a", 0, 0, 0.234], ["Si", "9b", 0.0565, 0.8862, 0.3112], ["C", "9b", 0.0241, 0.1511, 0.9282], ["C", "9b", 0.026, 0.8624, 0.4762], ["C", "9b", 0.0554, 0.168, 0.7961], ["C", "9b", 0.0553, 0.2569, 0.2899], ["C", "9b", 0.0977, 0.6769, 0.9002], ["C", "9b", 0.1754, 0.4359, 0.6188], ["H", "9b", 0.0018, 0.7641, 0.1455], ["H", "9b", 0.0055, 0.4435, 0.9865], ["H", "9b", 0.019, 0.7114, 0.2644], ["H", "9b", 0.0416, 0.2603, 0.2032], ["H", "9b", 0.0446, 0.88, 0.7852], ["H", "9b", 0.055, 0.8199, 0.5085], ["H", "9b", 0.0575, 0.93, 0.5192], ["H", "9b", 0.0679, 0.2372, 0.7702], ["H", "9b", 0.0829, 0.2087, 0.9756], ["H", "9b", 0.1054, 0.428, 0.0021], ["H", "9b", 0.1064, 0.3787, 0.5927], ["H", "9b", 0.1143, 0.0012, 0.7469], ["H", "9b", 0.1377, 0.7527, 0.9167], ["H", "9b", 0.1752, 0.1247, 0.4879], ["H", "9b", 0.1844, 0.429, 0.7061], ["H", "9b", 0.2011, 0.7691, 0.5734]]}}, "values": {"formation_energy_eV_per_atom": -0.172, "energy_above_hull_meV_per_atom": 82, "cohesive_energy_eV_per_atom": 4.03, "band_gap_eV": 4.76, "gap_is_direct": false, "least_direct_gap_eV": 4.83, "density_g_per_cm3": 1.26, "volume_Å3_per_atom": 9.2, "magnetic_order": "none", "formation_energy_with_spin_orbit_eV_per_atom": -0.172, "band_gap_with_spin_orbit_eV": 4.74, "least_direct_gap_with_spin_orbit_eV": 4.79, "covalent_groups_of_non_metals_per_formula_unit": {"C9H27Si4": 1, "C3H7": 3}, "dimensions_of_bonding": 0, "is_polar": true, "nearest_neighbours_Å": {"C–H": 1.09, "Si–C": 1.88, "Sn–C": 2.19, "Si–Si": 2.35}, "neighbours": {"Sn": "3 C at 2.19 Å and 1 Si at 2.58 Å [SnC₃, with angles of 108°]", "Si1": "3 Si at 2.35 Å and 1 Sn at 2.58 Å", "Si2": "3 C at 1.88 Å and 1 Si at 2.35 Å [SiC₃, with angles of 107, 108 and 109°]", "C1": "1 H at 1.10 Å, 2 C at 1.52 Å (C–C–C 111°) and 1 Sn at 2.19 Å", "C2, C4 and C5": "3 H at 1.09 Å and 1 Si at 1.88 Å", "C3 and C6": "3 H at 1.09 to 1.10 Å and 1 C at 1.52 Å", "H1, H2, H3, H4, H5, H6, H7, H8, H9, H10, H11, H12, H13, H14, H15 and H16": "1 C at 1.09 to 1.10 Å"}, "lowest_mixture_of_other_formulas": [{"formula": "CH4", "space_group": "I-43m", "share_of_atoms": 0.845, "formation_energy_eV_per_atom": -0.258, "structure_is_from": "the Materials Project"}, {"formula": "SiC", "space_group": "P6_3mc", "share_of_atoms": 0.113, "formation_energy_eV_per_atom": -0.324, "structure_is_from": "the Materials Project"}, {"formula": "C", "share_of_atoms": 0.028}, {"formula": "Sn", "share_of_atoms": 0.014}], "energy_above_that_mixture_meV_per_atom": 82}, "measured": ["Measured at 100 K: a = 14.663 Å and c = 10.990 Å (Baumgartner et al., Organometallics, 2005; COD 4076217). The relaxed volume is 4.2% smaller. In the measured cell, the relaxed fractional coordinates put every atom but H within 0.10 Å of its measured place, and every H within 0.27 Å. A measured place of H is often rough, above all where it was found with X-rays, which hardly see H and put it too near the atom that it is bonded to."], "notes_on_the_results": {"notes": ["DFT reaches this structure both by itself and after a learned potential has taken the relaxation's first steps. No distortion of lower symmetry was looked for, except any that an order of spins or orbitals brings, so the crystal may be unstable against one.", "The strongest bonds, judged by their lengths, form separate SnSi₄C₁₈H₄₈ groups, and the shortest contact between those is H–H at 2.26 Å. Between atoms other than H it is C–C at 3.63 Å.", "The formation energy is relative to grey Sn, diamond Si, graphite and H₂ molecules.", "No moments survive from a start with parallel spins.", "The band gap is indirect, from the zone-boundary point k = (0.5, 0, 0.5) to Γ. The least direct gap lies at Γ. Here k is in the reciprocal axes of the conventional cell."]}, "run_times": {"relaxation_and_ground_state": ["The learned potential PET-MAD, first guess at the structure, which DFT may not use (71 atoms): 22 s on 4 vCPUs (Intel Xeon).", "r²SCAN+rVV10 single point, 3 runs (71 atoms, 3×3×3 k-mesh): from 5 s to 10 s (spin-polarised) on 16 vCPUs (AMD EPYC), summing to 24 s.", "r²SCAN+rVV10 relaxation, 4 runs (71 atoms): from 10 s (4×4×4 k-mesh, 2 steps) to 53 s (3×3×3 k-mesh, 10 steps) on 16 vCPUs, summing to 98 s.", "r²SCAN+rVV10 single point with band energies, 3 runs (71 atoms, 3×3×3 k-mesh): from 7 s (bands at 7 k-points) to 24 s (bands at 31 k-points) on 16 vCPUs, summing to 46 s.", "r²SCAN+rVV10+SOC single point with band energies (71 atoms, 3×3×3 k-mesh, bands at 9 k-points): 33 s on 16 vCPUs (Intel Xeon).", "Together these used 55 vCPU-minutes."]}}